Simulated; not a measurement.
{"subject": "A step of wet etching: the Ge–Si bond of Ge(SiH₃)(OH)₂–SiH₃, attacked in water by H₂O₂ with HCl, as an oxidant, with 3 further water molecules", "context": "The cluster is a free molecule that stands for one site of SiGe, with no lattice to hold it. The etchant is met in the SC-2 clean. Clusters and etchants are crossed systematically, so this needn't be a workable etch, and one step's rate isn't a film's etch rate.", "cluster_smiles": "[OH][Ge:1]([OH])([SiH3])[SiH3:2]", "etchant_smiles": "[OH:3][OH:4].Cl", "numbered_atoms": "1 is the centre, 2 leaves it, and 3 or an atom like it attacks, and parts from 4. Protons on N, O, S and halogens are free to move, so the names are of the starting forms.", "total_charge": 0, "method": {"search": "A learned potential (OrbMol-v2), with a correction for the solvent that we fitted to DFT, searched at random for the complexes, intermediates and saddles, with protons passing directly or by way of the other molecules. It kept only paths on which the named etchant breaks the named bond, though a water may bind the centre too, and which leave the cluster's other bonds whole. So an attack by another of the molecules, on another bond or on a capping group may be faster. Most of that search ran on a quicker network that we taught to copy the potential, which then refined the lowest. A further search sought only a 1,2-shift, in which the oxidant's O binds one end of the bond, and the other end moves on to it as the oxidant splits. All structures are closed shells, so no path by way of radicals, or of the solid's own electrons and holes, was searched.", "structures_and_vibrations": "B3LYP-D4 in PySCF, in a C-PCM continuum of water with SMD's radii (but at least 2 Å for metals), then converged the lowest candidates, followed each saddle downhill to both its ends by relaxations in short steps, and gave the vibrations, by differences of its forces. Its basis is def2-SVP on H to F, and def2-TZVP on heavier atoms without the main groups' f functions, with diffuse functions on N, chalcogens and halogens. Every structure, vibration and energy here is from DFT or beyond. ", "energies": "Final energies are single points by PySCF, in the def2-TZVPD basis with density fitting, in SMD's continuum of water at 25 °C, with SMD18's radii for Br and I and at least 2 Å for each metal. Elements past Kr have def2's scalar-relativistic core potentials, and there is no other relativity, no spin–orbit coupling and no counterpoise correction. The second continuum is C-PCM, with 1.2 times the van der Waals radii (1.32 Å for H, and at least 2.4 Å for metals) and no surface tensions. The values in a vacuum are on the same structures. There most ions with two or more negative charges don't bind their last electrons, which only the basis holds in. CCSD(T) is a composite estimate of its basis limit in a vacuum, with ωB97M-V's solvation energy added: Hartree–Fock in quadruple zeta, MP2's correlation extrapolated from triple and quadruple zeta (both by PySCF), and Psi4's DLPNO-CCSD(T) less its local MP2 in triple zeta, with its normal cut-offs, but for a tight one on pairs and looser ones on triples. The bases are jun-cc-pV(n+d)Z for H, B to F and Al to Cl, cc-pwCVnZ for the d block, and aug-cc-pwCVnZ less its highest diffuse shell for the heavier p block, with core potentials from Cu on. The d block's outer cores and the heavier p block's d shells are correlated, and other cores are frozen. On 14 small reactions of ours, the local approximation was 0.014 eV (0.6% of their mean size) from canonical CCSD(T) on average, and at most 0.04 eV (3%), and bound every complex a little too weakly.", "charges_and_bond_orders": "Charges, Wiberg's bond orders (both in intrinsic atomic orbitals) and frontier levels are ωB97M-V's in SMD. Atoms are numbered by their lines in that point's own structure, and angles are in degrees.", "free_energies": "A free energy adds to each method's energy the zero-point and thermal terms of a rigid rotor and harmonic oscillator, with Grimme's free-rotor entropy for soft modes, at 1 mol/L. Each state is the lowest arrangement that was found for it, with no symmetry number or entropy of conformers, so values are for one bond. Changes of conformer and of hydrogen bonds, the moves of protons away from an intermediate's centre or within the reactants' and products' complexes, and a metal's uptake of water are all taken to be fast.", "barriers_and_rates": "The barrier is the largest rise in free energy along the path, from the separate reactants, their complex, or any intermediate that is reached before that rise's top. B3LYP-D4, with estimated thermal terms, judges which minima off the path are so reached. But where such a minimum seemed deep enough to raise the barrier, and its way in lay within about 30 kJ/mol of that top, ωB97M-V at 25 °C settles it for all methods. Every method's barrier is along the path that is lowest by ωB97M-V, which needn't be its own lowest. Rates are Eyring's, with no tunnelling or recrossing. The continuum is that of pure water at 25 °C at every temperature, which is a rough stand-in for a hot or concentrated bath, and its own entropy is counted in the energy. Bringing molecules together costs a gas's entropy here, so a barrier from the separate reactants probably grows too fast with temperature, by roughly 15 kJ/mol in 100 K, and these rates give no reliable activation energy."}, "known_errors": "These calculations missed their check against measurements, in every method. On 31 measured rates of molecules in water, ωB97M-V's barriers are 13 kJ/mol (17%) off on average, which is over a hundredfold in rate. It orders 49 of 53 clearly different pairs of molecules' rates rightly, but its differences are about as far off as the measured ones are large. Against 19 etch rates of Si, Ge and their compounds, each taken as one site's barrier, it's 27 kJ/mol (30%) off, and orders only 16 of 21 clear pairs rightly, so it doesn't predict selectivities. Its 22 activation energies are 30 kJ/mol (51%) too low on average. No molecule tested an oxidation, fluoride's attack on Si, or any bond of Si or Ge but Si–O, and nothing tested HfO₂, ZrO₂, a low-k film or any III–V compound but AlN. For bonds of Ge, ωB97M-V rightly makes SiGe slower than Si in TMAH, but with a barrier 40 kJ/mol (46%) too high. That of Ge in H₂O₂ is 57 (83%) too high, which wrongly makes it slower than Si there, though it really etches far faster. In our oxidations by peroxides, ωB97M-V is on average 14 kJ/mol (about 12% of the barrier) above CCSD(T) at 100 highest saddles whose O–O is over 1.7 Å, by up to 49, but on average level with it at 292 shorter ones. So a barrier with a long O–O is probably too high, and its choice between two mechanisms with unlike O–O lengths is unreliable. The products' complex is the lowest oxidised form that was found, which may lie further steps beyond the last saddle. In our own tests, three new searches in place of the one, with an earlier and less thorough way of following them up, moved 102 barriers by 4 kJ/mol (6%) on average, 13 of them by over 10, and by at most 26. Converging and vibrating the structures again in a triple-zeta basis on every atom moved 21 smaller cases' barriers by 1.2 kJ/mol (1.4%) on average, and by at most 4. The forces leave out the grid's response. Adding it, on a finer grid, moved 34 structures' free energies by 0.3 kJ/mol on average (0.4% of a typical barrier), and by at most 3.", "separate_reactants": {"about": "The zero of every level is the cluster alone at 1 mol/L, and the etchant together with its waters at 1 mol/L, each in the continuum. That leaves out the coming together of Cl⁻, H₃O⁺ and H₂O₂ from a dilute bath, whose free energy is +42 kJ/mol by ωB97M-V at 1 mol/L, from three waters round each.", "cluster": {"centre": "Ge2", "centre's_charge": 0.85, "centre's_neighbours": [{"atoms": "Ge2–Si5", "group": "SiH₃, which leaves", "length_ang": 2.409, "bond_order": 0.93, "charge": 0.41}, {"atoms": "Ge2–O1", "group": "OH", "length_ang": 1.83, "bond_order": 0.74, "charge": -0.89, "hydrogen_bonds_accepted": 0, "angle_from_the_leaving_atom": 109}, {"atoms": "Ge2–O3", "group": "OH", "length_ang": 1.83, "bond_order": 0.74, "charge": -0.89, "hydrogen_bonds_accepted": 0, "angle_from_the_leaving_atom": 110}, {"atoms": "Ge2–Si4", "group": "SiH₃", "length_ang": 2.398, "bond_order": 0.96, "charge": 0.44, "angle_from_the_leaving_atom": 123}], "highest_filled_eV": -9.511, "lowest_empty_eV": 0.824}, "etchant_with_its_waters": {"molecules": "H₂O₂ + Cl⁻ + H₃O⁺ + 2 H₂O", "highest_filled_eV": -9.955}}, "mechanism": "oxidation in several steps", "lowest_path_found": [{"point": "the reactants' complex", "molecules": "GeSi₂H₈O₂ + H₂O₂ + Cl⁻ + H₃O⁺ + 2 H₂O", "free_energy_at_25_C_kJ_per_mol": {"ωB97M-V": 1.0, "PBE0-D3(BJ)": -5.6, "r²SCAN-D4": -5.0, "LC-ωPBE-D3(BJ)": -0.4, "ωB97M-V in C-PCM": -3.4}, "energy_without_thermal_terms_by_ωB97M-V_kJ_per_mol": -59.3, "centre": "Ge2", "centre's_charge": 0.82, "centre's_neighbours": [{"atoms": "Ge2–Si5", "group": "SiH₃, which leaves", "length_ang": 2.404, "bond_order": 0.95, "charge": 0.44}, {"atoms": "Ge2–O1", "group": "OH", "length_ang": 1.825, "bond_order": 0.75, "charge": -0.83, "hydrogen_bonds_accepted": 1, "angle_from_the_leaving_atom": 111}, {"atoms": "Ge2–O3", "group": "OH", "length_ang": 1.857, "bond_order": 0.69, "charge": -0.81, "hydrogen_bonds_accepted": 1, "angle_from_the_leaving_atom": 103}, {"atoms": "Ge2–Si4", "group": "SiH₃", "length_ang": 2.404, "bond_order": 0.95, "charge": 0.44, "angle_from_the_leaving_atom": 125}]}, {"point": "saddle 1", "what": "Between the two ends of its descents, Si5–O6 forms, Ge2–Si5 breaks, H20 moves from O6 to O11 and H27 moves from O11 to O1.", "unstable_mode_per_cm": "180i", "that_mode_mostly_changes": ["O6–H20", "Si5–O6", "Ge2–Si5"], "free_energy_at_25_C_kJ_per_mol": {"ωB97M-V": 80.5, "PBE0-D3(BJ)": 78.5, "r²SCAN-D4": 71.7, "LC-ωPBE-D3(BJ)": 93.5, "ωB97M-V in C-PCM": 75.7}, "energy_without_thermal_terms_by_ωB97M-V_kJ_per_mol": 24.1, "centre": "Ge2", "centre's_charge": 0.69, "centre's_neighbours": [{"atoms": "Ge2–Si5", "group": "SiH₃(O), which leaves", "length_ang": 2.542, "bond_order": 0.71, "charge": 0.7}, {"atoms": "Ge2–O1", "group": "OH", "length_ang": 1.862, "bond_order": 0.72, "charge": -0.81, "hydrogen_bonds_accepted": 1, "angle_from_the_leaving_atom": 121}, {"atoms": "Ge2–O3", "group": "OH₂", "length_ang": 1.984, "bond_order": 0.53, "charge": -0.68, "hydrogen_bonds_accepted": 0, "angle_from_the_leaving_atom": 105}, {"atoms": "Ge2–Si4", "group": "SiH₃", "length_ang": 2.436, "bond_order": 0.95, "charge": 0.41, "angle_from_the_leaving_atom": 125}], "other_changing_bonds": [{"atoms": "O1–H27", "length_ang": 1.562, "bond_order": 0.17}, {"atoms": "Si5–O6", "length_ang": 1.851, "bond_order": 0.44}, {"atoms": "O6–H20", "length_ang": 1.514, "bond_order": 0.19}, {"atoms": "O11–H20", "length_ang": 1.033, "bond_order": 0.64}, {"atoms": "O11–H27", "length_ang": 1.023, "bond_order": 0.65}]}, {"point": "intermediate 1", "what": "an intermediate with the bond broken and nothing in its place", "molecules": "GeSiH₇O₂⁺ + SiH₄O₂ + Cl⁻ + 3 H₂O", "free_energy_at_25_C_kJ_per_mol": {"ωB97M-V": -2.0, "PBE0-D3(BJ)": 15.3, "r²SCAN-D4": 14.1, "LC-ωPBE-D3(BJ)": 32.1, "ωB97M-V in C-PCM": -13.4}, "energy_without_thermal_terms_by_ωB97M-V_kJ_per_mol": -61.8, "centre": "Ge2", "centre's_charge": 0.45, "centre's_neighbours": [{"atoms": "Ge2–Si5", "group": "SiH₃(O), which leaves", "length_ang": 4.535, "bond_order": 0, "charge": 1.01}, {"atoms": "Ge2–O1", "group": "OH₂", "length_ang": 2.015, "bond_order": 0.55, "charge": -0.69, "hydrogen_bonds_accepted": 0, "angle_from_the_leaving_atom": 94}, {"atoms": "Ge2–O3", "group": "OH₂", "length_ang": 2.065, "bond_order": 0.49, "charge": -0.67, "hydrogen_bonds_accepted": 0, "angle_from_the_leaving_atom": 63}, {"atoms": "Ge2–Si4", "group": "SiH₃", "length_ang": 2.5, "bond_order": 1.0, "charge": 0.34, "angle_from_the_leaving_atom": 154}]}, {"point": "saddle 2", "what": "Between the two ends of its descents, Ge2–O6 forms, O6–O7 breaks, H24 moves from O9 to O7 and H25 moves from O3 to O9.", "unstable_mode_per_cm": "442i", "that_mode_mostly_changes": ["O6–O7", "Ge2–O6"], "free_energy_at_25_C_kJ_per_mol": {"ωB97M-V": 64.8, "PBE0-D3(BJ)": 64.9, "r²SCAN-D4": 32.2, "LC-ωPBE-D3(BJ)": 112.2, "ωB97M-V in C-PCM": 48.8}, "energy_without_thermal_terms_by_ωB97M-V_kJ_per_mol": 5.6, "centre": "Ge2", "centre's_charge": 0.59, "centre's_neighbours": [{"atoms": "Ge2–Si5", "group": "SiH₃(O), which leaves", "length_ang": 3.147, "bond_order": 0.13, "charge": 0.95}, {"atoms": "Ge2–O1", "group": "OH₂", "length_ang": 2.014, "bond_order": 0.52, "charge": -0.67, "hydrogen_bonds_accepted": 0, "angle_from_the_leaving_atom": 109}, {"atoms": "Ge2–O3", "group": "OH₂", "length_ang": 2.005, "bond_order": 0.53, "charge": -0.67, "hydrogen_bonds_accepted": 0, "angle_from_the_leaving_atom": 104}, {"atoms": "Ge2–Si4", "group": "SiH₃", "length_ang": 2.506, "bond_order": 0.91, "charge": 0.36, "angle_from_the_leaving_atom": 152}, {"atoms": "Ge2–O6", "group": "O(O)(Si)", "length_ang": 2.352, "bond_order": 0.26, "charge": -0.57, "hydrogen_bonds_accepted": 0, "angle_from_the_leaving_atom": 32}], "other_changing_bonds": [{"atoms": "O3–H25", "length_ang": 1.027, "bond_order": 0.65}, {"atoms": "O6–O7", "length_ang": 1.646, "bond_order": 0.81}, {"atoms": "O9–H25", "length_ang": 1.554, "bond_order": 0.18}]}, {"point": "the products' complex", "molecules": "GeSi₂H₈O₃ + Cl⁻ + H₃O⁺ + 3 H₂O", "free_energy_at_25_C_kJ_per_mol": {"ωB97M-V": -446.7, "PBE0-D3(BJ)": -432.1, "r²SCAN-D4": -444.4, "LC-ωPBE-D3(BJ)": -440.9, "ωB97M-V in C-PCM": -449.5}, "energy_without_thermal_terms_by_ωB97M-V_kJ_per_mol": -513.6, "centre": "Ge2", "centre's_charge": 1.32, "centre's_neighbours": [{"atoms": "Ge2–Si5", "group": "SiH₃(O), which leaves", "length_ang": 3.2, "bond_order": 0, "charge": 1.02}, {"atoms": "Ge2–O1", "group": "OH", "length_ang": 1.786, "bond_order": 0.79, "charge": -0.84, "hydrogen_bonds_accepted": 1}, {"atoms": "Ge2–O3", "group": "OH", "length_ang": 1.802, "bond_order": 0.76, "charge": -0.83, "hydrogen_bonds_accepted": 1}, {"atoms": "Ge2–Si4", "group": "SiH₃", "length_ang": 2.4, "bond_order": 0.91, "charge": 0.45}, {"atoms": "Ge2–O7", "group": "O(Si)", "length_ang": 1.828, "bond_order": 0.66, "charge": -0.95, "hydrogen_bonds_accepted": 1}]}], "barrier": {"at_25_C_kJ_per_mol": {"ωB97M-V": 80.5, "PBE0-D3(BJ)": 84.1, "r²SCAN-D4": 76.7, "LC-ωPBE-D3(BJ)": 112.6, "ωB97M-V in C-PCM": 79.1}, "range_over_the_methods_kJ_per_mol": 35.9, "that_range_as_percent_of_ωB97M-V's_barrier": 45, "by_ωB97M-V_it_runs": "from the separate reactants to saddle 1", "its_parts_by_ωB97M-V_kJ_per_mol": {"energy_in_a_vacuum": -1.5, "the_continuum": 25.6, "zero_point_energy": 2.8, "thermal_enthalpy": -0.5, "minus_T_times_entropy": 54.1}, "the_same_rise_by_the_structures'_B3LYP-D4_kJ_per_mol": 69.9}, "rates": [{"celsius": 25, "barrier_by_ωB97M-V_kJ_per_mol": 80.5, "log10_of_the_rate_per_second_with_1_mol_per_L_of_etchant_with_its_parts_together": {"ωB97M-V": -1.3, "PBE0-D3(BJ)": -1.9, "r²SCAN-D4": -0.6, "LC-ωPBE-D3(BJ)": -6.9, "ωB97M-V in C-PCM": -1.1}}, {"celsius": 80, "barrier_by_ωB97M-V_kJ_per_mol": 91.0, "log10_of_the_rate_per_second_with_1_mol_per_L_of_etchant_with_its_parts_together": {"ωB97M-V": -0.6, "PBE0-D3(BJ)": -0.3, "r²SCAN-D4": 0.7, "LC-ωPBE-D3(BJ)": -5.3, "ωB97M-V in C-PCM": 0.1}}], "another_path": {"mechanism": "oxidation in several steps", "points": ["the reactants' complex", {"point": "saddle 3", "what": "Between the two ends of its descents, Si5–O6 forms and H26 moves from O6 to O10.", "unstable_mode_per_cm": "379i", "that_mode_mostly_changes": ["O6–H26", "O10–H26"], "free_energy_at_25_C_kJ_per_mol": {"ωB97M-V": 51.4, "PBE0-D3(BJ)": 51.6, "r²SCAN-D4": 46.7, "LC-ωPBE-D3(BJ)": 63.1, "ωB97M-V in C-PCM": 44.8}, "energy_without_thermal_terms_by_ωB97M-V_kJ_per_mol": -1.3, "centre": "Ge2", "centre's_charge": 0.66, "centre's_neighbours": [{"atoms": "Ge2–Si5", "group": "SiH₃(O), which leaves", "length_ang": 2.601, "bond_order": 0.65, "charge": 0.7}, {"atoms": "Ge2–O1", "group": "OH", "length_ang": 1.842, "bond_order": 0.78, "charge": -0.88, "hydrogen_bonds_accepted": 0, "angle_from_the_leaving_atom": 119}, {"atoms": "Ge2–O3", "group": "OH₂", "length_ang": 2.043, "bond_order": 0.46, "charge": -0.7, "hydrogen_bonds_accepted": 0, "angle_from_the_leaving_atom": 100}, {"atoms": "Ge2–Si4", "group": "SiH₃", "length_ang": 2.436, "bond_order": 0.95, "charge": 0.4, "angle_from_the_leaving_atom": 137}], "other_changing_bonds": [{"atoms": "Si5–O6", "length_ang": 1.899, "bond_order": 0.37}, {"atoms": "O6–H26", "length_ang": 1.263, "bond_order": 0.37}, {"atoms": "O10–H26", "length_ang": 1.16, "bond_order": 0.47}]}, {"point": "intermediate 2", "what": "an intermediate with the bond whole", "molecules": "GeSi₂H₁₀O₄ + Cl⁻ + H₃O⁺ + 2 H₂O", "free_energy_at_25_C_kJ_per_mol": {"ωB97M-V": 45.0, "PBE0-D3(BJ)": 53.5, "r²SCAN-D4": 52.4, "LC-ωPBE-D3(BJ)": 69.2, "ωB97M-V in C-PCM": 43.5}, "energy_without_thermal_terms_by_ωB97M-V_kJ_per_mol": -12.0, "centre": "Ge2", "centre's_charge": 0.52, "centre's_neighbours": [{"atoms": "Ge2–Si5", "group": "SiH₃(O), which leaves", "length_ang": 2.976, "bond_order": 0.33, "charge": 0.86}, {"atoms": "Ge2–O1", "group": "OH", "length_ang": 1.869, "bond_order": 0.77, "charge": -0.9, "hydrogen_bonds_accepted": 0, "angle_from_the_leaving_atom": 123}, {"atoms": "Ge2–O3", "group": "OH₂", "length_ang": 2.121, "bond_order": 0.41, "charge": -0.69, "hydrogen_bonds_accepted": 0, "angle_from_the_leaving_atom": 94}, {"atoms": "Ge2–Si4", "group": "SiH₃", "length_ang": 2.47, "bond_order": 0.97, "charge": 0.36, "angle_from_the_leaving_atom": 141}], "imaginary_modes_counted_as_real_per_cm": ["22i"]}, {"point": "saddle 4", "what": "Between the two ends of its descents, Ge2–Si5 breaks.", "unstable_mode_per_cm": "157i", "that_mode_mostly_changes": ["Ge2–Si5", "Si5–O6"], "free_energy_at_25_C_kJ_per_mol": {"ωB97M-V": 83.7, "PBE0-D3(BJ)": 81.6, "r²SCAN-D4": 72.4, "LC-ωPBE-D3(BJ)": 97.9, "ωB97M-V in C-PCM": 81.3}, "energy_without_thermal_terms_by_ωB97M-V_kJ_per_mol": 25.1, "centre": "Ge2", "centre's_charge": 0.69, "centre's_neighbours": [{"atoms": "Ge2–Si5", "group": "SiH₃(O), which leaves", "length_ang": 2.547, "bond_order": 0.7, "charge": 0.71}, {"atoms": "Ge2–O1", "group": "OH", "length_ang": 1.854, "bond_order": 0.74, "charge": -0.81, "hydrogen_bonds_accepted": 1, "angle_from_the_leaving_atom": 114}, {"atoms": "Ge2–O3", "group": "OH₂", "length_ang": 1.995, "bond_order": 0.5, "charge": -0.68, "hydrogen_bonds_accepted": 0, "angle_from_the_leaving_atom": 110}, {"atoms": "Ge2–Si4", "group": "SiH₃", "length_ang": 2.437, "bond_order": 0.94, "charge": 0.42, "angle_from_the_leaving_atom": 123}], "other_changing_bonds": [{"atoms": "Si5–O6", "length_ang": 1.835, "bond_order": 0.43}]}, {"point": "intermediate 3", "what": "an intermediate with the bond broken and nothing in its place", "molecules": "GeSiH₆O₂ + SiH₄O₂ + Cl⁻ + H₃O⁺ + 2 H₂O", "free_energy_at_25_C_kJ_per_mol": {"ωB97M-V": 32.1, "PBE0-D3(BJ)": 45.4, "r²SCAN-D4": 40.7, "LC-ωPBE-D3(BJ)": 65.4, "ωB97M-V in C-PCM": 23.3}, "energy_without_thermal_terms_by_ωB97M-V_kJ_per_mol": -33.6, "centre": "Ge2", "centre's_charge": 0.43, "centre's_neighbours": [{"atoms": "Ge2–Si5", "group": "SiH₃(O), which leaves", "length_ang": 3.997, "bond_order": 0, "charge": 1.0}, {"atoms": "Ge2–O1", "group": "OH", "length_ang": 1.912, "bond_order": 0.7, "charge": -0.83, "hydrogen_bonds_accepted": 1, "angle_from_the_leaving_atom": 98}, {"atoms": "Ge2–O3", "group": "OH₂", "length_ang": 2.135, "bond_order": 0.43, "charge": -0.68, "hydrogen_bonds_accepted": 0, "angle_from_the_leaving_atom": 104}, {"atoms": "Ge2–Si4", "group": "SiH₃", "length_ang": 2.507, "bond_order": 0.98, "charge": 0.32, "angle_from_the_leaving_atom": 161}]}, {"point": "saddle 5", "what": "Between the two ends of its descents, H26 moves from O11 to O10 and H27 moves from O10 to O1.", "unstable_mode_per_cm": "739i", "that_mode_mostly_changes": ["O11–H26", "O10–H26"], "free_energy_at_25_C_kJ_per_mol": {"ωB97M-V": 27.6, "PBE0-D3(BJ)": 38.2, "r²SCAN-D4": 31.7, "LC-ωPBE-D3(BJ)": 58.6, "ωB97M-V in C-PCM": 18.2}, "energy_without_thermal_terms_by_ωB97M-V_kJ_per_mol": -27.8, "note": "By ωB97M-V, with the thermal terms, it lies under a neighbouring minimum, and so is no barrier from that side.", "centre": "Ge2", "centre's_charge": 0.43, "centre's_neighbours": [{"atoms": "Ge2–Si5", "group": "SiH₃(O), which leaves", "length_ang": 3.984, "bond_order": 0, "charge": 1.0}, {"atoms": "Ge2–O1", "group": "OH", "length_ang": 1.939, "bond_order": 0.66, "charge": -0.79, "hydrogen_bonds_accepted": 1, "angle_from_the_leaving_atom": 100}, {"atoms": "Ge2–O3", "group": "OH₂", "length_ang": 2.114, "bond_order": 0.45, "charge": -0.68, "hydrogen_bonds_accepted": 0, "angle_from_the_leaving_atom": 104}, {"atoms": "Ge2–Si4", "group": "SiH₃", "length_ang": 2.504, "bond_order": 0.98, "charge": 0.33, "angle_from_the_leaving_atom": 159}], "other_changing_bonds": [{"atoms": "O1–H27", "length_ang": 1.379, "bond_order": 0.28}, {"atoms": "O10–H26", "length_ang": 1.193, "bond_order": 0.44}, {"atoms": "O10–H27", "length_ang": 1.087, "bond_order": 0.56}, {"atoms": "O11–H26", "length_ang": 1.227, "bond_order": 0.4}]}, "intermediate 1", "saddle 2", "the products' complex"], "barrier_at_25_C_kJ_per_mol": {"ωB97M-V": 83.7, "PBE0-D3(BJ)": 87.2, "r²SCAN-D4": 77.3, "LC-ωPBE-D3(BJ)": 112.6, "ωB97M-V in C-PCM": 84.7}}, "a_third_path": {"mechanism": "oxidation in several steps", "points": ["the reactants' complex", {"point": "saddle 6", "what": "Between the two ends of its descents, Ge2–O7 forms, H21 moves from O10 to O3 and H25 moves from O7 to O10.", "unstable_mode_per_cm": "137i", "that_mode_mostly_changes": ["O7–H25", "O3–H21"], "free_energy_at_25_C_kJ_per_mol": {"ωB97M-V": 49.2, "PBE0-D3(BJ)": 53.6, "r²SCAN-D4": 43.5, "LC-ωPBE-D3(BJ)": 55.5, "ωB97M-V in C-PCM": 41.3}, "energy_without_thermal_terms_by_ωB97M-V_kJ_per_mol": -5.8, "centre": "Ge2", "centre's_charge": 0.81, "centre's_neighbours": [{"atoms": "Ge2–Si5", "group": "SiH₃, which leaves", "length_ang": 2.403, "bond_order": 0.93, "charge": 0.44}, {"atoms": "Ge2–O1", "group": "OH₂", "length_ang": 2.205, "bond_order": 0.31, "charge": -0.73, "hydrogen_bonds_accepted": 0, "angle_from_the_leaving_atom": 90}, {"atoms": "Ge2–O3", "group": "OH", "length_ang": 1.858, "bond_order": 0.67, "charge": -0.8, "hydrogen_bonds_accepted": 1, "angle_from_the_leaving_atom": 115}, {"atoms": "Ge2–Si4", "group": "SiH₃", "length_ang": 2.405, "bond_order": 0.94, "charge": 0.45, "angle_from_the_leaving_atom": 132}, {"atoms": "Ge2–O7", "group": "O(O)", "length_ang": 2.026, "bond_order": 0.46, "charge": -0.5, "hydrogen_bonds_accepted": 1, "angle_from_the_leaving_atom": 88}], "other_changing_bonds": [{"atoms": "O3–H21", "length_ang": 1.414, "bond_order": 0.26}, {"atoms": "O7–H25", "length_ang": 1.513, "bond_order": 0.2}, {"atoms": "O10–H21", "length_ang": 1.075, "bond_order": 0.57}, {"atoms": "O10–H25", "length_ang": 1.045, "bond_order": 0.62}]}, {"point": "intermediate 4", "what": "an adduct", "molecules": "GeSi₂H₁₁O₄⁺ + Cl⁻ + 3 H₂O", "free_energy_at_25_C_kJ_per_mol": {"ωB97M-V": 14.3, "PBE0-D3(BJ)": 22.0, "r²SCAN-D4": 18.0, "LC-ωPBE-D3(BJ)": 22.2, "ωB97M-V in C-PCM": 2.3}, "energy_without_thermal_terms_by_ωB97M-V_kJ_per_mol": -42.6, "centre": "Ge2", "centre's_charge": 0.75, "centre's_neighbours": [{"atoms": "Ge2–Si5", "group": "SiH₃, which leaves", "length_ang": 2.397, "bond_order": 0.94, "charge": 0.49}, {"atoms": "Ge2–O1", "group": "OH₂", "length_ang": 2.472, "bond_order": 0.18, "charge": -0.75, "hydrogen_bonds_accepted": 0, "angle_from_the_leaving_atom": 80}, {"atoms": "Ge2–O3", "group": "OH₂", "length_ang": 2.008, "bond_order": 0.48, "charge": -0.69, "hydrogen_bonds_accepted": 0, "angle_from_the_leaving_atom": 100}, {"atoms": "Ge2–Si4", "group": "SiH₃", "length_ang": 2.401, "bond_order": 0.94, "charge": 0.48, "angle_from_the_leaving_atom": 134}, {"atoms": "Ge2–O6", "group": "O(O)", "length_ang": 1.862, "bond_order": 0.71, "charge": -0.47, "hydrogen_bonds_accepted": 1, "angle_from_the_leaving_atom": 106}], "imaginary_modes_counted_as_real_per_cm": ["14i"]}, {"point": "saddle 7", "what": "Between the two ends of its descents, Si5–O6 forms, Ge2–Si5 breaks, O6–O7 breaks, H12 moves from O10 to O7 and H22 moves from O1 to O10.", "unstable_mode_per_cm": "102i", "that_mode_mostly_changes": ["Si5–O6"], "free_energy_at_25_C_kJ_per_mol": {"ωB97M-V": 89.8, "PBE0-D3(BJ)": 87.2, "r²SCAN-D4": 73.2, "LC-ωPBE-D3(BJ)": 104.9, "ωB97M-V in C-PCM": 80.0}, "energy_without_thermal_terms_by_ωB97M-V_kJ_per_mol": 39.2, "centre": "Ge2", "centre's_charge": 0.77, "centre's_neighbours": [{"atoms": "Ge2–Si5", "group": "SiH₃(O), which leaves", "length_ang": 2.456, "bond_order": 0.75, "charge": 0.62}, {"atoms": "Ge2–O1", "group": "OH₂", "length_ang": 1.932, "bond_order": 0.56, "charge": -0.69, "hydrogen_bonds_accepted": 0, "angle_from_the_leaving_atom": 109}, {"atoms": "Ge2–O3", "group": "OH₂", "length_ang": 1.995, "bond_order": 0.47, "charge": -0.69, "hydrogen_bonds_accepted": 0, "angle_from_the_leaving_atom": 105}, {"atoms": "Ge2–Si4", "group": "SiH₃", "length_ang": 2.413, "bond_order": 0.94, "charge": 0.45, "angle_from_the_leaving_atom": 138}, {"atoms": "Ge2–O6", "group": "O(O)(Si)", "length_ang": 2.101, "bond_order": 0.4, "charge": -0.56, "hydrogen_bonds_accepted": 0, "angle_from_the_leaving_atom": 52}], "other_changing_bonds": [{"atoms": "O1–H22", "length_ang": 1.024, "bond_order": 0.65}, {"atoms": "Si5–O6", "length_ang": 2.024, "bond_order": 0.32}, {"atoms": "O6–O7", "length_ang": 1.509, "bond_order": 0.89}, {"atoms": "O10–H22", "length_ang": 1.556, "bond_order": 0.18}]}, "the products' complex"], "barrier_at_25_C_kJ_per_mol": {"ωB97M-V": 91.8, "PBE0-D3(BJ)": 92.8, "r²SCAN-D4": 78.2, "LC-ωPBE-D3(BJ)": 105.3, "ωB97M-V in C-PCM": 93.4}}, "other_minima": [{"point": "intermediate 5", "what": "an adduct", "molecules": "GeSi₂H₁₁O₃⁺ + H₂O₂ + Cl⁻ + 2 H₂O", "free_energy_at_25_C_kJ_per_mol": {"ωB97M-V": 10.4, "PBE0-D3(BJ)": 22.7, "r²SCAN-D4": 23.1, "LC-ωPBE-D3(BJ)": 17.7, "ωB97M-V in C-PCM": 5.2}, "energy_without_thermal_terms_by_ωB97M-V_kJ_per_mol": -54.9, "centre": "Ge2", "centre's_charge": 0.78, "centre's_neighbours": [{"atoms": "Ge2–Si5", "group": "SiH₃, which leaves", "length_ang": 2.392, "bond_order": 0.94, "charge": 0.47}, {"atoms": "Ge2–O1", "group": "OH", "length_ang": 1.836, "bond_order": 0.73, "charge": -0.82, "hydrogen_bonds_accepted": 1, "angle_from_the_leaving_atom": 114}, {"atoms": "Ge2–O3", "group": "OH₂", "length_ang": 2.289, "bond_order": 0.26, "charge": -0.73, "hydrogen_bonds_accepted": 0, "angle_from_the_leaving_atom": 86}, {"atoms": "Ge2–Si4", "group": "SiH₃", "length_ang": 2.394, "bond_order": 0.95, "charge": 0.46, "angle_from_the_leaving_atom": 140}, {"atoms": "Ge2–O11", "group": "OH₂", "length_ang": 2.116, "bond_order": 0.37, "charge": -0.71, "hydrogen_bonds_accepted": 0, "angle_from_the_leaving_atom": 91}]}], "net_reaction": {"about": "That bond's reaction with the neutral reagent, between separate molecules in the continuum with no explicit water, each at 1 mol/L but for water, which is pure. The path's own products may differ from these, as by taking up water. Against eight measured equilibria, ωB97M-V's net reactions are 28 kJ/mol (109%) too favourable for the four in which HF replaces a borate's OH, and 6 (47%) off on average for the rest.", "smiles": "OO + [OH][Ge]([OH])([SiH3])[SiH3] >> O + [OH][Ge]([OH])([SiH3])[O][SiH3]", "free_energy_at_25_C_kJ_per_mol": {"ωB97M-V": -456.6, "PBE0-D3(BJ)": -434.8, "r²SCAN-D4": -448.8, "LC-ωPBE-D3(BJ)": -449.6, "CCSD(T)": -465.3, "ωB97M-V in C-PCM": -457.1}, "energy_without_thermal_terms_by_ωB97M-V_kJ_per_mol": -472.5}, "other_saddles_or_held_points": {"about": "These are the structures' own B3LYP-D4 energies, with no thermal terms, above the reactants' complex. None is on the paths above.", "list": [{"between": ["the reactants' complex", "intermediate 5"], "is_a_saddle": false, "energy_kJ_per_mol": 34.2, "changing_bonds_ang": ["Ge–O 3.46"]}, {"between": ["the products' complex", "intermediate 3"], "is_a_saddle": true, "energy_kJ_per_mol": 85.0, "changing_bonds_ang": ["Ge–O 2.61", "O–O 1.62"]}]}, "starts_in_the_search": 15046, "series": ["Ge–SiH₃, with OH or SiH₃ on the centre, in which what changes is the number of SiH₃ groups on the centre", "Ge(SiH₃)–SiH₃, with H or OH on the centre, in which what changes is the number of OH groups on the centre", "Ge(SiH₃)–SiH₃, with OH or F on the centre, in which what changes is the number of F groups on the centre", "M(OH)₂ with two M′H₃ groups, one of which leaves, in which what changes is the elements M and M′", "Ge(SiH₃)(OH)₂–SiH₃ with each etchant"], "structures_ang": {"the separate cluster": ["O -0.869 -1.745 0.795", "Ge -0.064 -0.153 0.389", "O 0.074 0.758 1.970", "Si 2.197 -0.765 -0.128", "Si -1.464 1.079 -1.136", "H -1.830 -1.659 0.901", "H -0.764 1.171 2.234", "H 2.761 -1.532 1.010", "H 2.994 0.466 -0.354", "H 2.204 -1.599 -1.355", "H -0.835 2.392 -1.423", "H -1.609 0.303 -2.392", "H -2.795 1.282 -0.510"], "the reactants' complex": ["O -0.138 0.043 1.273", "Ge -1.156 1.357 0.519", "O -1.861 0.548 -0.996", "Si -2.940 1.719 2.089", "Si 0.237 3.096 -0.384", "O -0.758 -2.530 1.050", "O -0.012 -2.954 -0.107", "Cl 2.844 0.336 0.508", "O 1.934 -0.165 -2.409", "O 2.502 -2.776 0.657", "O -0.345 -1.241 -2.020", "H 0.820 0.119 1.031", "H -2.720 0.121 -0.843", "H -2.357 2.309 3.318", "H -3.568 0.410 2.394", "H -3.936 2.644 1.498", "H -0.662 4.200 -0.804", "H 1.168 3.576 0.663", "H 0.974 2.573 -1.557", "H -0.559 -1.548 1.109", "H -0.216 -1.927 -1.277", "H 0.949 -2.935 0.203", "H 2.297 0.016 -1.504", "H 2.557 -0.787 -2.817", "H 2.678 -1.804 0.674", "H 2.648 -3.075 1.569", "H -0.959 -0.509 -1.638", "H 0.579 -0.813 -2.199"], "saddle 1": ["O -2.050 -0.097 -0.913", "Ge -0.439 0.836 -0.943", "O 0.723 -0.748 -0.665", "Si 0.017 1.249 -3.299", "Si 0.174 2.423 0.946", "O -0.606 1.063 1.930", "O -0.081 0.832 3.261", "Cl 1.741 -1.418 2.113", "O 2.563 -1.128 -2.438", "O -1.060 -2.814 2.079", "O -2.397 -0.693 1.542", "H -2.168 -0.730 -1.641", "H 1.483 -0.906 -1.322", "H -0.270 0.031 -4.099", "H -0.874 2.352 -3.740", "H 1.432 1.654 -3.484", "H 1.024 3.043 -0.167", "H 1.204 2.564 2.022", "H -0.905 3.443 1.037", "H -1.722 0.048 1.791", "H 0.569 0.108 3.070", "H -0.138 -2.461 2.145", "H 3.068 -1.944 -2.291", "H 3.228 -0.419 -2.445", "H 1.061 -0.924 0.265", "H -1.257 -3.184 2.954", "H -2.401 -0.604 0.522", "H -1.919 -1.576 1.768"], "intermediate 1": ["O -1.156 1.526 -0.608", "Ge -1.694 0.905 1.231", "O -0.732 -0.910 1.024", "Si -3.855 -0.061 0.424", "Si 2.583 0.679 2.723", "O 1.762 -0.589 1.948", "O 2.747 -1.456 1.327", "Cl -0.487 -2.471 -1.578", "O 2.137 -0.852 -1.185", "O -1.795 0.110 -2.704", "O 1.423 1.775 -0.812", "H -1.446 0.996 -1.420", "H -0.715 -1.403 0.153", "H -3.744 -1.198 -0.532", "H -4.694 0.989 -0.226", "H -4.625 -0.554 1.603", "H 1.474 1.466 3.301", "H 3.467 0.114 3.765", "H 3.366 1.446 1.733", "H 1.734 0.857 -1.005", "H 2.582 -1.268 0.354", "H -2.744 -0.011 -2.866", "H 2.793 -1.065 -1.868", "H 1.332 -1.385 -1.409", "H 0.208 -0.841 1.340", "H -1.458 -0.781 -2.440", "H -0.155 1.673 -0.698", "H 1.694 2.308 -1.575"], "saddle 2": ["O -0.356 1.393 -0.879", "Ge -0.923 1.060 1.025", "O -1.377 -0.847 0.606", "Si -3.258 1.858 0.593", "Si 1.640 0.843 2.837", "O 1.273 0.253 1.274", "O 2.545 -0.668 0.782", "Cl -2.342 -0.460 -2.262", "O 0.568 -2.542 0.624", "O 1.878 0.294 -1.685", "O 0.519 -1.674 -2.906", "H -0.989 0.954 -1.514", "H -1.794 -0.932 -0.296", "H -3.617 2.777 1.709", "H -4.242 0.742 0.587", "H -3.370 2.622 -0.679", "H 0.682 0.334 3.846", "H 2.990 0.329 3.160", "H 1.667 2.323 2.864", "H -0.405 -1.356 -2.778", "H 2.490 -0.353 -0.155", "H 1.469 -0.439 -2.223", "H 0.556 -3.108 1.411", "H 1.380 -1.980 0.711", "H -0.597 -1.513 0.639", "H 0.561 1.037 -1.132", "H 2.431 0.809 -2.293", "H 0.623 -1.755 -3.867"], "the products' complex": ["O -1.509 0.692 -0.127", "Ge 0.014 1.362 0.519", "O -0.035 0.948 2.272", "Si 0.327 3.665 -0.080", "Si 2.549 0.533 -1.250", "O -1.142 -2.842 -0.931", "O 1.323 0.278 -0.155", "Cl -3.134 -1.637 1.202", "O 0.820 -2.251 0.542", "O -1.106 -0.625 -2.528", "O -0.402 -1.740 2.702", "H -1.944 -0.030 0.397", "H -1.870 -2.587 -0.314", "H 1.723 4.024 0.252", "H -0.645 4.442 0.721", "H 0.060 3.780 -1.530", "H 2.480 -0.521 -2.287", "H 3.854 0.467 -0.552", "H 2.379 1.871 -1.868", "H -1.149 -2.122 -1.614", "H 1.078 -1.327 0.254", "H -1.868 -0.510 -3.114", "H 0.363 -2.109 1.470", "H 0.042 -2.538 -0.103", "H 0.649 1.403 2.791", "H -1.294 -0.058 -1.743", "H -0.232 -0.767 2.706", "H -1.330 -1.802 2.369"], "saddle 3": ["O 0.376 3.031 2.019", "Ge 1.118 1.557 1.199", "O -0.067 0.199 2.160", "Si 3.015 1.196 2.684", "Si 0.496 1.026 -1.270", "O -0.026 0.346 -2.964", "O -0.689 1.345 -3.769", "Cl -2.975 0.288 1.358", "O 0.369 -2.233 1.293", "O -1.556 -1.530 -2.864", "O -1.892 -2.054 -0.335", "H -0.335 3.406 1.476", "H 0.152 -0.754 1.893", "H 3.471 -0.217 2.586", "H 2.650 1.481 4.098", "H 4.149 2.078 2.298", "H -0.856 1.546 -0.974", "H 0.880 -0.374 -0.968", "H 1.488 1.963 -1.835", "H -2.299 -1.294 0.166", "H -0.081 1.427 -4.526", "H -1.707 -1.757 -1.883", "H 0.242 -2.926 1.961", "H -0.409 -2.303 0.692", "H -1.041 0.302 1.925", "H -0.813 -0.641 -2.930", "H -1.154 -2.312 -3.280", "H -2.506 -2.796 -0.213"], "intermediate 2": ["O 2.492 0.574 2.558", "Ge 1.279 1.373 1.381", "O -0.297 0.114 2.036", "Si 0.543 3.114 2.971", "Si 1.024 0.598 -1.480", "O 0.725 -0.104 -3.058", "O 0.373 0.955 -3.989", "Cl -3.014 0.652 0.735", "O 0.006 -2.397 1.011", "O -1.503 -1.685 -2.942", "O -2.084 -1.890 -0.493", "H 3.015 -0.091 2.085", "H -0.136 -0.816 1.732", "H 0.496 2.629 4.382", "H -0.819 3.619 2.630", "H 1.457 4.295 2.942", "H -0.259 1.256 -1.174", "H 1.310 -0.694 -0.827", "H 2.162 1.507 -1.711", "H -1.263 -2.136 0.042", "H 1.146 0.962 -4.584", "H -1.825 -1.793 -1.502", "H -0.070 -3.164 1.602", "H 0.843 -2.515 0.530", "H -1.184 0.357 1.644", "H -0.670 -1.163 -3.062", "H -1.326 -2.558 -3.328", "H -2.420 -0.999 -0.131"], "saddle 4": ["O -2.296 0.152 -0.736", "Ge -0.666 0.932 -1.150", "O 0.347 -0.781 -1.287", "Si -0.812 1.641 -3.477", "Si 0.309 2.386 0.701", "O 0.125 0.776 1.563", "O 0.709 0.799 2.908", "Cl 2.110 -1.959 2.718", "O 2.597 -0.878 -0.142", "O -0.614 -3.005 1.614", "O -1.875 -0.782 1.624", "H -2.723 -0.332 -1.461", "H 0.390 -1.247 -2.140", "H -1.276 0.512 -4.322", "H -1.777 2.765 -3.561", "H 0.529 2.092 -3.924", "H 1.786 2.355 0.529", "H -0.120 3.116 1.936", "H -0.041 3.518 -0.270", "H -1.084 -0.119 1.710", "H 1.220 -0.053 2.890", "H 0.280 -2.737 1.945", "H 3.216 -1.476 -0.590", "H 2.483 -1.250 0.770", "H 1.284 -0.829 -0.835", "H -0.464 -3.321 0.709", "H -2.210 -0.564 0.689", "H -1.427 -1.711 1.591"], "intermediate 3": ["O -0.302 1.410 -1.177", "Ge -1.218 1.356 0.501", "O -1.915 -0.637 0.184", "Si -3.410 2.207 -0.369", "Si 1.972 0.874 2.861", "O 1.918 -0.447 1.797", "O 3.103 -0.387 0.958", "Cl -1.856 -1.072 -2.862", "O 0.152 -2.257 0.817", "O 1.924 0.137 -1.376", "O 0.716 -2.062 -1.700", "H -0.823 1.053 -1.921", "H -2.023 -0.837 -0.786", "H -3.384 3.700 -0.463", "H -4.540 1.881 0.555", "H -3.813 1.713 -1.720", "H 0.764 0.682 3.689", "H 3.210 0.776 3.666", "H 1.949 2.142 2.102", "H 0.497 -2.267 -0.726", "H 2.703 -0.154 0.069", "H 2.465 0.506 -2.092", "H 0.122 -3.091 1.310", "H 0.808 -1.672 1.269", "H -1.235 -1.286 0.506", "H 1.286 -1.194 -1.655", "H 1.087 0.717 -1.294", "H -0.158 -1.790 -2.140"], "saddle 5": ["O -0.290 1.368 -1.230", "Ge -1.186 1.318 0.488", "O -1.876 -0.652 0.158", "Si -3.365 2.206 -0.369", "Si 1.959 0.881 2.894", "O 1.921 -0.440 1.829", "O 3.096 -0.357 0.978", "Cl -1.871 -0.985 -2.887", "O 0.137 -2.267 0.849", "O 1.812 0.096 -1.381", "O 0.777 -2.055 -1.749", "H -0.820 0.968 -1.950", "H -1.994 -0.841 -0.815", "H -3.316 3.699 -0.436", "H -4.487 1.877 0.562", "H -3.783 1.738 -1.724", "H 0.753 0.672 3.720", "H 3.198 0.796 3.700", "H 1.922 2.149 2.137", "H 0.542 -2.306 -0.814", "H 2.683 -0.145 0.098", "H 2.350 0.408 -2.126", "H 0.045 -3.061 1.398", "H 0.794 -1.683 1.297", "H -1.192 -1.307 0.475", "H 1.359 -0.983 -1.613", "H 0.924 0.719 -1.307", "H -0.090 -1.814 -2.181"], "saddle 6": ["O 0.446 -0.205 1.787", "Ge 0.755 0.279 -0.342", "O -1.029 -0.131 -0.662", "Si 2.208 -1.627 -0.533", "Si 1.170 2.571 0.249", "O 1.180 -0.345 -3.107", "O 0.899 0.821 -2.289", "Cl -3.285 -1.081 1.299", "O -1.665 1.145 2.769", "O -1.547 1.131 -2.684", "O -0.674 -2.643 2.064", "H 0.133 -1.142 1.920", "H -1.626 -0.388 0.080", "H 3.394 -1.278 -1.351", "H 1.465 -2.758 -1.137", "H 2.652 -2.010 0.830", "H 0.393 3.441 -0.668", "H 0.783 2.840 1.654", "H 2.620 2.829 0.068", "H 2.033 -0.107 -3.511", "H -1.565 0.541 -1.785", "H -2.310 0.490 2.407", "H -1.767 1.095 3.732", "H -0.265 0.353 2.209", "H -0.504 1.147 -2.750", "H -1.890 0.592 -3.419", "H -1.566 -2.301 1.813", "H -0.435 -3.262 1.357"], "intermediate 4": ["O 0.480 0.736 -2.416", "Ge -0.372 0.667 -0.097", "O -1.026 0.501 1.794", "Si 0.773 2.762 0.157", "Si -2.343 -0.028 -1.270", "O 0.711 -0.844 -0.004", "O 2.080 -0.599 0.377", "Cl 1.633 0.497 3.161", "O 3.129 0.435 -1.978", "O -2.277 -1.701 2.248", "O -0.459 -3.165 0.891", "H -1.711 -2.337 1.734", "H -1.555 -0.356 1.995", "H 2.230 2.535 0.069", "H 0.309 3.614 -0.964", "H 0.390 3.358 1.455", "H -3.480 -0.105 -0.323", "H -2.053 -1.357 -1.856", "H -2.604 0.975 -2.325", "H 1.469 0.649 -2.393", "H -0.233 0.505 2.411", "H 0.293 1.536 -2.931", "H 3.548 -0.297 -2.456", "H 2.930 0.078 -1.085", "H 2.019 -0.308 1.335", "H -3.149 -1.721 1.823", "H -0.764 -3.646 0.107", "H 0.032 -2.385 0.539"], "saddle 7": ["O -0.828 0.586 -0.342", "Ge 0.554 -0.656 0.187", "O 0.812 0.353 1.889", "Si -0.604 -2.591 1.045", "Si 2.576 -0.189 -1.127", "O 0.924 -1.125 -1.827", "O 0.373 -1.529 -3.173", "Cl -1.311 0.001 3.941", "O 1.431 2.841 1.425", "O -1.967 -0.275 -2.488", "O -2.648 1.102 1.391", "H -1.205 -0.763 -2.887", "H 1.041 1.330 1.753", "H -2.036 -2.267 1.240", "H 0.024 -3.018 2.317", "H -0.457 -3.657 0.023", "H 3.460 -1.301 -1.561", "H 3.434 0.476 -0.072", "H 2.449 0.891 -2.139", "H -1.544 0.807 0.361", "H 0.100 0.278 2.604", "H -1.306 0.297 -1.200", "H 0.861 3.171 0.712", "H 2.329 2.872 1.056", "H 0.820 -0.893 -3.762", "H -2.199 0.415 -3.129", "H -2.781 2.057 1.499", "H -2.302 0.786 2.265"], "intermediate 5": ["O -0.909 0.999 -1.912", "Ge -0.344 -0.070 -0.530", "O 0.588 -1.415 -2.130", "Si 1.818 0.755 0.083", "Si -1.805 -1.908 -0.076", "O -0.880 3.698 -0.030", "O -1.014 3.629 -1.461", "Cl 0.953 -1.976 2.024", "O -0.759 0.347 3.233", "O 1.954 -3.202 -0.692", "O -1.423 1.158 0.813", "H -1.752 0.709 -2.295", "H 1.139 -0.954 -2.783", "H 2.862 -0.269 -0.133", "H 2.071 1.906 -0.827", "H 1.801 1.242 1.479", "H -2.338 -1.803 1.299", "H -2.925 -1.761 -1.046", "H -1.127 -3.200 -0.310", "H 0.066 3.901 0.096", "H -0.970 2.643 -1.641", "H 1.707 -2.859 0.200", "H -0.177 -0.398 2.944", "H -0.170 0.953 3.711", "H 2.918 -3.103 -0.738", "H 1.171 -2.102 -1.695", "H -1.257 2.120 0.644", "H -1.196 0.960 1.773"]}, "run_times": ["search by a learned potential (OrbMol-v2) plus a model of solvation, 3 runs (28 atoms): 383 to 740 s each on 32 vCPUs (AMD EPYC).", "convergence of saddles, with the descents to their ends, by B3LYP-D4 in C-PCM water, in PySCF, 16 runs (28 atoms): 51 to 1,996 s each on 16 vCPUs (AMD EPYC, Intel Xeon).", "relaxation of the lowest candidates by B3LYP-D4 in C-PCM water, in PySCF, 9 runs (28 atoms): 105 to 549 s each on 16 vCPUs (AMD EPYC, Intel Xeon).", "vibrations by B3LYP-D4 in C-PCM water, in PySCF, 14 runs (28 atoms): 501 to 1,181 s each on 32 vCPUs (AMD EPYC, Intel Xeon).", "def2-TZVPD single points in PySCF, in four functionals in SMD water, and in ωB97M-V also in C-PCM and a vacuum, 18 runs (28 atoms): 522 to 922 s each on 8 vCPUs (AMD EPYC, Intel Xeon).", "search by a learned potential (OrbMol-v2) plus a model of solvation, 5 runs (13 to 15 atoms): 35 to 351 s each on 16 vCPUs (AMD EPYC, Intel Xeon).", "relaxation of the lowest candidates by B3LYP-D4 in C-PCM water, in PySCF, 6 runs (3 to 15 atoms): 17 to 277 s each on 4 vCPUs (AMD EPYC, Intel Xeon).", "vibrations by B3LYP-D4 in C-PCM water, in PySCF, 2 runs (13 to 14 atoms): 110 to 160 s each on 16 vCPUs (Intel Xeon).", "vibrations by B3LYP-D4 in C-PCM water, in PySCF, 4 runs (3 to 15 atoms): 7 to 371 s each on 4 vCPUs (AMD EPYC, Intel Xeon).", "def2-TZVPD single points in PySCF, in four functionals in SMD water, and in ωB97M-V also in C-PCM and a vacuum, 6 runs (3 to 15 atoms): 18 to 203 s each on 4 vCPUs (AMD EPYC, Intel Xeon).", "search by a learned potential (OrbMol-v2) plus a model of solvation, 2 runs (3 to 4 atoms): 10 to 60 s each on 4 vCPUs (AMD EPYC)."]}